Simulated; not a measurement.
{"series": "The residual resistivity of RuAl (CsCl type) with Cl on sites of Ru", "what_changes": "their number", "about": "These values are gathered from the members' own records, and the series may have further members that aren't given here. A pair of members is compared in the methods that have both. The methods disagree on it if two put it in opposite orders, each by more than any stated margin, and it's otherwise too close to tell if one is within that margin. Signs are counted likewise. A percentage is null where the mean size is within the margin. Agreement between methods doesn't show that they're right.", "quantities": [{"quantity": "the residual resistivity, in µΩ·cm", "methods_and_checks": ["The Kubo–Greenwood formula on plane-wave DFT in VASP, with our own extrapolation from an added scattering rate η to none, in three random supercells of about 200 sites, with their atoms at rest after relaxations by a learned potential and then PBEsol. The cells' scatter leaves a value unsure by several per cent or more, in all the methods alike, so close members' order is unsure. We didn't calculate whether a crystal would hold so much disorder. We compared about 680 of our results with about 3 defects for each 100 sites, in PBEsol, with the dilute limit by another method and program, which they needn't match exactly. In hosts with ample carriers, about 530 defects with no spin gave a median of 0.99 times that limit, with four fifths between 0.78 and 1.22 times, and all between 0.3 and 2.5. Another 70 weak scatterers, whose limit is under 5 µΩ·cm, gave 0.8 to 2.3 times, and 34 that were run with spin 0.2 to 1.9. In semimetals and other hosts with few carriers, 46 gave 0.1 to 3.3 times. That leaves out the cases that we call unresolved and ten whose guests lay in another place, and no larger amount was compared. The functionals share these errors, so their spread is no bound on them. This method narrowly passed its lab check on crystals. r²SCAN (or PBEsol, for three with moments) was off by a factor of 1.32 on average, where our limit for passing is 1.35, against the measured residual resistivities of 21 crystals with 2 to 26% of vacancies or solutes. It gave 0.6 to 1.3 times the measured value, but 3.5 times for one nitride whose perfect crystal is unstable. It put in the right order all ten pairs that differ only in amount, and whose measured values differ by over 20%. None had interstitials or exchanged atoms, and none was of NiAl, TiN, Ru, Mo, Rh or Ir."], "members": [{"member": "2.8 for each 100 of all its sites, which is 6% of its Ru sites", "r²SCAN": 44.3, "PBEsol": 43.4, "LDA": 43.3}, {"member": "6.1 for each 100 of all its sites, which is 12% of its Ru sites", "note": "In the relaxation up to 11 of a cell's atoms on sites moved by over 0.6 Å, so many of its defects may have changed their form, and the name says only how they began.", "r²SCAN": 138.0, "PBEsol": 127.0, "LDA": 127.0}, {"member": "11.8 for each 100 of all its sites, which is 24% of its Ru sites", "note": "Above about 300 µΩ·cm, localisation and the functionals' too small gaps matter, so the true value may be far higher. In the relaxation up to 13% of a cell's atoms on sites moved by over 0.6 Å, so the lattice has partly rebuilt itself, and the name says only how it began.", "r²SCAN": 322.0, "PBEsol": 289.0, "LDA": 286.0}], "agreement": {"margin": 2.0, "all methods": {"on_each_member's_sign": {"agree": 3, "disagree": 0}, "on_each_pair's_order": {"agree": 3, "disagree": 0}}, "PBEsol against r²SCAN": {"on_each_member's_sign": {"agree": 3, "disagree": 0}, "on_each_pair's_order": {"agree": 3, "disagree": 0}, "mean_difference": -15.0, "mean_absolute_difference_as_percent_of_the_mean_size": 8.9, "mean_absolute_difference_in_changes_between_members_as_percent_of_their_mean_size": 11.6}, "LDA against r²SCAN": {"on_each_member's_sign": {"agree": 3, "disagree": 0}, "on_each_pair's_order": {"agree": 3, "disagree": 0}, "mean_difference": -16.0, "mean_absolute_difference_as_percent_of_the_mean_size": 9.5, "mean_absolute_difference_in_changes_between_members_as_percent_of_their_mean_size": 12.6}}}]}